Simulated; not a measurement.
{"formula": "Nb4V3Mo4", "space_group": "C2/m", "property": "Bader charges", "method": {"name": "r²SCAN, with Bader's analysis of the density", "program": "our DFT code", "known_error": "In our tests on over 100 crystals, our DFT code's and VASP's mean charges of an element differed by 0.01 e in the median, and by about 0.3 e at most, in perchlorates, where our DFT code's match a calculation with all the electrons."}, "notes": ["Sites are numbered by element in the order of the structure's list, and are given only where an element's atoms differ by 0.05 e or more.", "A Bader charge is not an oxidation state: in a salt it's usually smaller, and in an alloy it also counts how the atoms share the space.", "Our own script averages the atoms' charges, and gives any maximum of the density on a bond between two like atoms of a non-metal or metalloid to those atoms.", "Electrons between the atoms, as in an electride, count as an atom's unless the density has a maximum there."], "structure": {"cell": {"a": 28.219, "b": 4.393, "c": 2.811, "beta": 94.21}, "sites": [["Nb", "4i", 0.0888, 0, 0.7214], ["Nb", "4i", 0.2751, 0, 0.1923], ["V", "2a", 0, 0, 0], ["V", "4i", 0.3658, 0, 0.8883], ["Mo", "4i", 0.1788, 0, 0.4562], ["Mo", "4i", 0.4558, 0, 0.6354]], "relaxed_in": "r²SCAN", "starting_structure": "a calculated one from the Alexandria database"}, "values": {"mean_charges_e": {"Nb": 0.26, "V": 0.5, "Mo": -0.64}, "charges_of_unlike_sites_e": {"V1": 0.54, "V2": 0.49, "Mo1": -0.68, "Mo2": -0.59}, "mean_basin_volumes_Å3": {"Nb": 16.0, "V": 12.1, "Mo": 18.4}}, "ground_state": {"method": "r²SCAN", "program": "our DFT code", "energy_above_hull_meV_per_atom": 70, "magnetic_order": "none"}, "run_times": {"this_property": ["Our DFT code, r²SCAN single point with Bader charges (11 atoms, 540 k-points): 24 s on 16 vCPUs (AMD EPYC)."]}}